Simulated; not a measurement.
{"formula": "Cs2Ge2Se5", "space_group": "C2/c", "property": "surface energy and band edges", "of": {"face": "(1 0 0)", "termination": "Se, with Se at 0.52 Å and Cs at 0.89 Å beneath it as cut"}, "method": {"name": "r²SCAN+rVV10 on a slab, with HSE06 for the band edges that are marked so", "program": "dft", "known_error": "In our tests on ten faces, ionisation energies were on average 0.4 eV off in HSE06 and 0.8 in r²SCAN, and up to 1.1 and 1.7 too low (MgO), and seven faces' affinities 0.3 and 0.4 eV off on average, and up to 0.9 and 1.2; the surface energy is untested."}, "notes": ["The cut breaks 12.4 Cs–Se (3.60 to 4.33 Å) bonds per nm², for the two new faces together.", "The slab is bare and stoichiometric. A learned potential (PET-OMat) chose its cut and starting positions, from which r²SCAN+rVV10 relaxed it, with its middle held. A reconstruction may have been missed.", "The remaining notes are on the crystal's structure and ground state.", "The gap in r²SCAN+rVV10 is typically 20 to 30% too narrow, by our tests."], "values": {"surface_energy_J_per_m2": 0.18, "ionisation_energy_eV": 5.22, "electron_affinity_eV": 3.12, "ionisation_energy_hse06_eV": 5.58, "electron_affinity_hse06_eV": 2.88, "gap_at_face_eV": 2.1, "tensile_surface_stress_averaged_over_directions_N_per_m": 0.1, "outer_atoms_move_out_from_slab_middle_A": {"Se": 0.01}}, "structure": {"cell": {"a": 16.296, "b": 16.477, "c": 9.784, "beta": 107.92}, "sites": [["Cs", "8f", 0.1342, 0.0703, 0.1366], ["Cs", "8f", 0.1528, 0.364, 0.3851], ["Ge", "8f", 0.0658, 0.2034, 0.6218], ["Ge", "8f", 0.108, 0.3701, 0.9046], ["Se", "4e", 0, 0.5451, 0.25], ["Se", "4e", 0, 0.8861, 0.25], ["Se", "8f", 0.0444, 0.2828, 0.0384], ["Se", "8f", 0.1157, 0.1282, 0.4705], ["Se", "8f", 0.177, 0.284, 0.7746], ["Se", "8f", 0.2105, 0.4442, 0.0642]], "relaxed_in": "r²SCAN+rVV10", "starting_structure": "a calculated one from the Open Quantum Materials Database", "slab": {"atoms": 108, "thickness_A": 23.3, "surface_cell": {"a": 9.78, "b": 16.48, "gamma": 90.0}}}, "ground_state": {"method": "r²SCAN+rVV10", "program": "dft", "energy_above_hull_meV_per_atom": 0, "magnetic_order": "none"}, "run_times": {"this_property": ["The learned potential PET-OMat, first guess at the structure, which DFT may not use (36 atoms): 12 s on 4 vCPUs (AMD EPYC).", "The learned potential PET-OMat, screening and relaxations of candidate slabs, 4 runs: from 1.7 min (at most 128 atoms, 1 face) to 8.0 min (at most 128 atoms, 12 faces) on 16 vCPUs, summing to 16 min.", "r²SCAN+rVV10 relaxation in a fixed cell, 8 runs (cell with vacuum): from 35 s (72 atoms, 2 k-points, 6 steps) to 2.3 min (72 atoms, 4 k-points, 6 steps) on 16 vCPUs, summing to 11 min.", "r²SCAN+rVV10 single point, 15 runs: from 12 s (36 atoms, 4 k-points, cell with vacuum) to 2.4 min (108 atoms, 6 k-points, cell with vacuum) on 16 vCPUs, summing to 12 min.", "r²SCAN+rVV10 single point with band energies, 6 runs: from 15 s (36 atoms, 9 k-points, bands at 1 k-point) to 3.1 min (108 atoms, 6 k-points, bands at 12 k-points, cell with vacuum) on 16 vCPUs, summing to 9.5 min.", "HSE06 single point with band energies (36 atoms, 3 k-points, bands at 3 k-points): 65 s on 32 vCPUs (Intel Xeon).", "HSE06 single point, 4 runs (cell with vacuum): from 98 s to 3.6 min (both of those: 36 atoms, 4 k-points) on 16 vCPUs, summing to 10 min.", "Together these used 16 vCPU-hours.", "These runs were for 4 cuts of its faces together."]}}